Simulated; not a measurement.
{"formula": "(H3O)Br·H2O", "space_group": "P2_1/c", "property": "spin–orbit splittings at the band edges", "method": {"name": "r²SCAN with spin–orbit coupling", "program": "dft", "known_error": "In our tests on 11 semiconductors with no atom heavier than tellurium, r²SCAN's split-off energies were typically 5% under the measured ones (in Carrier and Wei, arXiv:cond-mat/0403409), while its gaps are usually too narrow, and its spin splittings have had only one test against measurement (Sakano et al., arXiv:1205.3005)."}, "notes": ["The bands, and so the gap, were made self-consistent with spin–orbit coupling, with no atom moved.", "The crystal has an inversion, which with time reversal keeps every level twofold, so no band's spins are split.", "The remaining notes are on the crystal's structure and ground state.", "In a crystal of molecules, the gap in r²SCAN+rVV10 was typically 35 to 45% narrower than by G₀W₀ in our tests."], "structure": {"cell": {"a": 4.067, "b": 12.213, "c": 6.961, "beta": 101.17}, "sites": [["O", "4e", 0.0895, 0.1198, 0.0368], ["O", "4e", 0.1516, 0.5551, 0.1944], ["H", "4e", 0.0342, 0.5928, 0.3413], ["H", "4e", 0.0823, 0.6419, 0.5795], ["H", "4e", 0.2337, 0.185, 0.0773], ["H", "4e", 0.2365, 0.6018, 0.1006], ["H", "4e", 0.2632, 0.0162, 0.6966], ["Br", "4e", 0.4493, 0.6721, 0.8421]], "relaxed_in": "r²SCAN+rVV10", "starting_structure": "a calculated one from the Materials Project"}, "values": {"r²SCAN_gap_without_the_coupling_eV": 5.03, "r²SCAN_gap_with_the_coupling_eV": 4.96, "valence_top_at": "Γ", "conduction_bottom_at": "Γ", "valence_spin_splitting_meV": 0, "valence_spin_splitting_coefficient_α_eV_Å": 0, "conduction_spin_splitting_meV": 0, "conduction_spin_splitting_coefficient_α_eV_Å": 0}, "ground_state": {"method": "r²SCAN+rVV10", "program": "dft", "energy_above_hull_meV_per_atom": 3, "magnetic_order": "none"}, "notes_on_the_results": {"notes": ["Without the coupling, neither edge is a threefold level that lies clear of the other bands, so no split-off energy is given."]}, "run_times": {"this_property": ["r²SCAN single point (32 atoms, 36 k-points): 11 s on 4 vCPUs (AMD EPYC).", "r²SCAN single point (32 atoms, 135 k-points): 8 s on 16 vCPUs (AMD EPYC).", "r²SCAN single point with band energies, 3 runs (32 atoms, 36 k-points): from 5 s (bands at 8 k-points) to 10 s (bands at 82 k-points) on 16 vCPUs (AMD EPYC), summing to 21 s.", "r²SCAN+SOC single point with band energies (32 atoms, 36 k-points, with a search for the band edges over many further k-points): 14 s on 16 vCPUs (AMD EPYC).", "Together these used 12 vCPU-minutes."]}}